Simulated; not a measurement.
{"formula": "V3Te4", "space_group": "C2/m", "property": "magnetic moments under pressure", "method": {"name": "r²SCAN, from cells of slightly less and more volume with the shape and atoms relaxed, at 0 K", "program": "dft", "known_error": "In our tests of r²SCAN on three strongly magnetic metals, the net moment's fall with pressure was within 12% of the measured one in two of them, but three times too small in YFe₂, and in 29 crystals whose d ln m/d ln V was 1 or more, another meta-GGA found no magnetic order in half, and typically differed by a factor of two in the rest."}, "notes": ["r²SCAN can give V, Cr or Mn moments that are too large, or that the real metal lacks, and may then make it far too soft. In one test, on ten metals in which a third or more of the atoms were of those elements and had at least 1 μB, three bulk moduli were 24 to 43% below the measured ones, and the rest within 18%.", "The values leave out spin–orbit coupling.", "The remaining notes are on the crystal's structure and ground state.", "r²SCAN can give a metal moments that are too large, or that the real one lacks, and can choose the wrong order.", "r²SCAN's large moments on V made several metals' volumes over 5% too large in our tests."], "caution": "Some of these results are doubtful; see the notes after them.", "values": {"log_moment_slope_with_log_volume": 0.18, "hydrostatic_bulk_modulus_GPa": 56.1}, "structure": {"cell": {"a": 14.044, "b": 3.995, "c": 6.932, "beta": 118.02}, "sites": [["V", "2a", 0, 0, 0], ["V", "4i", 0.2567, 0, 0.2873], ["Te", "4i", 0.1134, 0, 0.4518], ["Te", "4i", 0.3647, 0, 0.0253]], "relaxed_in": "r²SCAN", "starting_structure": "a measured one from the Crystallography Open Database"}, "ground_state": {"method": "r²SCAN", "program": "dft", "energy_above_hull_meV_per_atom": 0, "magnetic_order": "ferromagnetic", "kind_of_order_is_decided_in_this_method": false}, "notes_on_the_results": {"notes": ["With 2% less and more volume (steps of 0.02 in ln V), and the shape and atoms relaxed, in the same magnetic order, the pressure changes by +1.19 and −1.05 GPa, which is a bulk modulus of 56.1 GPa. Each 1% of volume changes a by 0.39%, b by 0.29% and c by 0.40%, and the angles too.", "The integral of the spin density's size, which is 1.24 μB per atom, changes by −0.40% when squeezed and by +0.30% when stretched, so d ln m/d ln V is 0.18. The net moment changes by −0.001 and +0.001 μB per formula unit.", "Its elastic constants didn't settle whether the structure is mechanically stable, and these results are for it with its symmetry kept.", "The remaining notes are on the crystal's structure and ground state.", "Its volume ends 10% larger and its cell's b ends 8% longer than in the measured structure from which it began, which is beyond the usual error.", "Learned potentials relaxed some other structures of this formula and put them higher, and DFT didn't calculate them, so one may still be lower.", "The magnetic order is undecided, since the lowest states are too close to rank with confidence."]}, "run_times": {"this_property": ["r²SCAN relaxation in a fixed cell, 9 runs (7 atoms, 512 k-points, spin-polarised): from 47 s (3 steps) to 3.5 min (6 steps) on 16 vCPUs, summing to 16 min."]}}